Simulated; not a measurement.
{"formula": "In6AsO12", "space_group": "R-3", "property": "plasma frequency and Fermi velocity", "method": {"name": "r²SCAN", "program": "The DFT code and BoltzTraP2 26.3.1", "known_error": "In our tests on 28 metals, its plasma frequencies missed the measured ones by 13% in the median and were mostly too high, most of all in the magnets Fe and FeSn, at 1.7 and 2.6 times the measured."}, "notes": ["BoltzTraP2 interpolated the bands from 426 irreducible k-points. The sums over the Fermi surface are at 300 K, without spin–orbit coupling. The plasma frequency is Drude's, unscreened. All electrons are taken to have one mean free path λ, which isn't calculated. Correlations that make electrons heavier are left out.", "These are the figures of the magnetic order that is given, and can change much with that order.", "The remaining notes are on the crystal's structure and ground state.", "r²SCAN can give a metal moments that are too large, or that the real one lacks, and can choose the wrong order."], "caution": "The crystal's structure or ground state is in some doubt; see the notes after the results.", "values": {"plasma_frequency_eV": 0.51, "rms_fermi_velocity_1e5_m_per_s": 0.51, "resistivity_times_mean_free_path_1e-16_ohm_m2": 108, "lowest_plasma_frequency_eV": 0.49, "highest_plasma_frequency_eV": 0.52, "resistivity_times_mean_free_path_along_best_axis_1e-16_ohm_m2": 105, "resistivity_times_mean_free_path_along_worst_axis_1e-16_ohm_m2": 114, "spin_polarisation_of_current_percent": -99}, "structure": {"cell": {"a": 9.364, "c": 8.964}, "sites": [["In", "18f", 0.0423, 0.2552, 0.6486], ["As", "3a", 0, 0, 0], ["O", "18f", 0.0256, 0.2237, 0.399], ["O", "18f", 0.0357, 0.181, 0.8887]], "relaxed_in": "r²SCAN", "starting_structure": "a calculated one from the Alexandria database"}, "ground_state": {"method": "r²SCAN", "program": "dft", "energy_above_hull_meV_per_atom": 85, "magnetic_order": "ferromagnetic", "kind_of_order_is_decided_in_this_method": false}, "notes_on_the_results": {"notes": ["The plasma frequency is 0.52 eV in the ab plane and 0.49 along c, with a root mean square of 0.51.", "The resistivity times λ is 105 × 10⁻¹⁶ Ω m² in the ab plane and 114 along c, with a harmonic mean of 108.", "The mean plasma frequency is 0.03 eV for the majority spin and 0.51 eV for the minority spin, which add in squares. In these sums the two spins have 0.00 and 0.44 states per eV and atom. With one relaxation time, the current's spin polarisation is 99%, in favour of the minority spin.", "The remaining notes are on the crystal's structure and ground state.", "The magnetic order is undecided, since a rougher run with opposed spins, which are slight within the atomic spheres, ended near or below parallel spins and wasn't followed up.", "The ground state's Fermi level lies about 0.1 eV below a gap of about 1.9 eV, with 1 hole between them for every 19 atoms. The crystal's carriers and moments are those of holes in its anions' p bands. A functional without exact exchange spreads such holes too far, and so can a hybrid on the same symmetric structure. A real crystal would probably trap them, on single anions or in bonds between two, and not be a magnetic metal."]}, "run_times": {"this_property": ["r²SCAN single point with band energies, 5 runs (19 atoms, 432 k-points, spin-polarised): from 30 s (bands at 59 k-points) to 56 s (bands at 320 k-points) on 16 vCPUs, summing to 3.6 min.", "BoltzTraP2, band interpolation and Boltzmann transport, 3 runs (19 atoms): from 6 s (12 bands, 59 irreducible k-points) to 7 s (14 bands, 426 irreducible k-points) on 4 vCPUs (AMD EPYC), summing to 20 s.", "Together these used 59 vCPU-minutes."]}}